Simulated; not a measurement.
{"formula": "LaRh2Zn3", "space_group": "P6/mmm", "property": "optical response and colour of a metal", "method": {"name": "r²SCAN", "program": "dft", "known_error": "In our tests on 21 metals, its reflectance near 633 nm missed the measured one by 4 percentage points in the median, but by 19 to 28 in copper, TiN and AuAl₂, and in an earlier test by 38 in VN."}, "notes": ["The spectrum is that of independent particles, without local fields or spin–orbit coupling. The free electrons' damping isn't calculated, but taken as 0.1 eV. The transitions between bands are smeared by 0.1 eV, and their lifetimes, which would smooth peaks and dips, are left out.", "A reflectance is a flat surface's at normal incidence, and the colour is that of its mirror reflection in daylight. They and ε are means over polarisations. The film is free-standing and has that mean ε, and the sunlight is AM1.5G. The sphere is far smaller than the wavelength, and a value for a range is a mean over photon energy.", "r²SCAN misplaces the f levels of La, so the transitions from or to them are unreliable.", "The lowest plasmon is taken as the first energy at which ε₁ rises through zero with an ε₂ under 2, or under 5 if that zero is sharp. The strongest peak of energy loss can lie far higher."], "structure": {"cell": {"a": 5.417, "c": 4.118}, "sites": [["La", "1a", 0, 0, 0], ["Rh", "2c", "1/3", "2/3", 0], ["Zn", "3g", 0.5, 0, 0.5]], "relaxed_in": "r²SCAN", "starting_structure": "a calculated one from the Open Quantum Materials Database"}, "values": {"unscreened_plasma_energy_of_free_electrons_eV": 4.57, "least_unscreened_plasma_energy_over_polarisations_eV": 3.99, "polarisation_of_plasmon_and_onset": "along c", "lowest_plasmon_eV": 6.33, "interband_onset_eV": null, "reflectance_percent": {"450 nm": 52, "550 nm": 57, "633 nm": 60, "650 nm": 62}, "permittivity_at_633_nm": {"ε1": -6.6, "ε2": 16}, "interband_ε2": {"0.5 eV": 45, "0.75 eV": 44, "1 eV": 47, "1.25 eV": 30, "1.5 eV": 24, "2 eV": 15, "3 eV": 8.9, "5 eV": 5.6}, "plasmonic_quality_−ε1/ε2_at_633_nm": 0.42, "colour_CIELAB": {"L*": 80, "a*": 1, "b*": 4, "C*": 4}, "sunlight_absorbed_by_an_opaque_piece_percent": 38, "daylight_through_a_10_nm_film_percent": 29, "width_of_hyperbolic_range_eV": 0.0, "absorption_of_a_small_sphere_in_water_um2_per_um3": {"400 to 700 nm": 18, "700 to 1350 nm": 4.6}, "mean_interband_ε2_from_800_to_2500_nm": 38}, "ground_state": {"method": "r²SCAN", "program": "dft", "energy_above_hull_meV_per_atom": 78, "magnetic_order": "none"}, "notes_on_the_results": {"notes": ["The free electrons' plasma energy is 4.57 eV (4.0 across c and 5.6 along c). The plasmon is given for light polarised along c, where the crystal conducts best. With the transitions between bands, the lowest plasmon lies at 6.33 eV, where that polarisation's ε₁ rises through zero and ε₂, with the free electrons' part, is 1.7. By axis, the lowest plasmons are: none under 8 eV (a zero at 1.01 eV is too damped) across c and 6.33 eV along c.", "Up to 8 eV, the mean ε₂ of the transitions between bands has local peaks of 10 at 4.1 eV and 6.3 at 7.7 eV. For light polarised along c, the ε₂ of the transitions between bands is already over 1 at 0.3 eV, the lowest energy that is looked at, so no onset is given. A clear window, in which it stays under 1 just above the plasmon, is looked for only where the plasmon lies under 5 eV.", "At 633 nm, by axis, ε is −3.4 + 17i across c and −13 + 14i along c. Depending on the polarisation, it reflects 55% across c and 71% along c, a contrast of 16 points.", "Between 0.5 and 5 eV, a small sphere of it in water absorbs with its most prominent peak at 3.72 eV, where its cross-section for each volume is 50 μm² per μm³ and ε is −2.8 + 5.0i for the polarisation that absorbs most. By 5 eV that cross-section has risen further, to 89. The sphere's plasmon needs ε₁ near −3.5 and a small ε₂.", "From 2.53 eV to 4.14 eV, ε₁ is negative for one polarisation and positive for another, and that is the widest of several such stretches. But to count as hyperbolic it has to be larger in size than ε₂ in both, and no such range is 0.05 eV wide. Within that stretch it comes nearest at 3.92 eV, where ε is 1.9 + 9.9i across c and −1.5 + 6.5i along c.", "The remaining notes are on the crystal's structure and ground state.", "The crystal lies 78 meV per atom above another structure of this formula, one from our own calculations in space group P6/mmm too but with its atoms arranged differently."]}, "run_times": {"this_property": ["r²SCAN single point with independent-particle optics (6 atoms, 704 k-points, 95 bands, k·p interpolation between the k-points): 52 s on 4 vCPUs (AMD EPYC)."]}}